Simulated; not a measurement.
{"material": "amorphous Sc₀.₉Si₀.₁O₁.₅₅ on 3C-SiC", "family": "amorphous insulators on silicon, germanium and other cubic channels", "design": {"channel": "3C-SiC", "host": "Sc", "guest": "Si", "share": 0.1, "nitrogen": 0}, "what": "one periodic stack of amorphous Sc₀.₉Si₀.₁O₁.₅₅ and 3C-SiC(001), with two interfaces", "formula": "Sc30C60O71Si73", "method": "A stack is periodic, with two abrupt interfaces on 3C-SiC(001), and has no native oxide, interlayer, hydrogen or fixed charge. Both of the channel's faces end in Si. The insulator has just enough extra anions to take the electrons of the faces' cut bonds. The insulator was melted and quenched between the faces by the learned potential PET-MAD, with every mass set to 25 u, under restraints that keep the channel whole, its back bonds free of anions, the anions apart and the film unpolarised. Then r²SCAN relaxed it for up to about eight steps at one k-point, with the channel's inner planes held, and lined up the two sides by the potentials at their atoms. The insulator's edges are medians over 6 cells of the glass alone, which PET-MAD quenched and r²SCAN relaxed. They are from PBE0 with 1/ε∞ of exact exchange, in one snapshot of PET-MAD's zero-point and 300 K vibrations. The channel's edges are HSE06's at r²SCAN's lattice, with the valence edge raised as spin–orbit coupling raises r²SCAN's. The code is our DFT code, but for the channel's lattice and spin–orbit shift and the glass's ε∞, which are VASP's.", "check_against_measurements": {"summary": "This method failed its check, against internal photoemission from one group on 12 channels and photoemission from seven groups on silicon. Between channels, a change in the insulator's conduction edge over the channel's valence edge was 0.68 eV off (root mean square), where 0.5 was allowed and predicting no change gives 0.70. A change of insulator was 0.69 eV off for electrons, against 0.64, and 0.87 for holes, against 0.92. Without silica, both were about twice as far off as predicting no change. Against internal photoemission, the conduction edges of insulators other than silica lay 0.5 eV too low on silicon, on average, and 0.5 eV too high on germanium. Barriers for holes were 0.7 eV too high on average, and Al₂O₃'s and HfO₂'s on silicon 0.9 to 2.3 eV too high. Nine of the alloy channels weren't compared, SiGe among them. The channel's gap, which the barrier for electrons subtracts, is unchecked, as are the density, the permittivity and the bonds.", "properties": {}}, "caveats": ["The potential feels no long-range field, and it sets where the ions near the interface end up, and so the interface's dipole. Melting eight pairs again in r²SCAN moved their mean barriers by up to 0.7 eV, and the standard errors leave that out.", "A stack has a gap if r²SCAN gives it over 0.3 eV at its one k-point. The others are averaged in, and the mean is unsound if they are the majority.", "By our own rule, a cell is partly crystallised if its cations' strongest Bragg peak is over half a perfect crystal's. Glassy ones have 0.15 to 0.4 of it, and some lie between.", "The hybrid's gaps of these glasses can miss those of real films by about 2 eV either way. Silica's is 9.9 eV against a measured 8.9 (Afanas'ev and Stesmans, 2000)."], "this_stack": {"electron_barrier_ev": 2.901, "hole_barrier_ev": 1.042, "r2scan_gap_at_one_k_point_ev": 2.447}, "mean_of_all_stacks": {"electron_barrier_ev": 2.749, "hole_barrier_ev": 1.195, "percent_with_a_gap": 100.0}, "partly_crystallised": false, "strongest_bragg_peak_of_the_cations": 0.4, "mean_atom_of_the_channel_faces": {"bonds_to_insulator_anions": 2.0, "bonds_to_insulator_cations": 0.0, "bonds_along_the_face": 0.0, "share_with_under_four_bonds": 0.0}, "largest_force_left_ev_angstrom": 0.506, "quench_ps": 14.1, "structure_from_learned_potential": {"lattice_angstrom": [[8.708, 4.354, 0.0], [-4.354, 8.708, 0.0], [0.0, 0.0, 30.269]], "sites_fractional": [["Si", 0.0029, 0.0019, 0.4284], ["Si", 0.2952, 0.0991, 0.4286], ["Si", 0.2254, 0.4015, 0.438], ["Si", 0.5076, 0.5033, 0.4272], ["Si", 0.4231, 0.8015, 0.4311], ["Si", 0.7096, 0.9049, 0.4244], ["Si", 0.5815, 0.1946, 0.4275], ["Si", 0.8623, 0.3049, 0.4363], ["Si", 0.7856, 0.5985, 0.4235], ["Si", 0.0674, 0.7075, 0.4382], ["C", 0.2493, 0.2537, 0.3961], ["C", 0.3494, 0.9455, 0.396], ["C", 0.454, 0.6531, 0.3938], ["C", 0.5473, 0.3491, 0.3933], ["C", 0.6483, 0.0519, 0.3927], ["C", 0.7496, 0.7524, 0.3911], ["C", 0.8416, 0.4456, 0.3939], ["C", 0.9455, 0.1591, 0.3993], ["C", 0.0463, 0.8495, 0.3951], ["C", 0.1472, 0.553, 0.4034], ["Si", 0.0979, 0.205, 0.3609], ["Si", 0.1995, 0.8967, 0.3596], ["Si", 0.2963, 0.6019, 0.3615], ["Si", 0.3966, 0.3002, 0.3585], ["Si", 0.4973, 0.9987, 0.3582], ["Si", 0.5986, 0.7009, 0.3569], ["Si", 0.6966, 0.3975, 0.3575], ["Si", 0.8007, 0.1035, 0.359], ["Si", 0.9019, 0.8003, 0.3574], ["Si", 0.0007, 0.4981, 0.3617], ["C", 0.15, 0.05, 0.3237], ["C", 0.45, 0.15, 0.3237], ["C", 0.35, 0.45, 0.3237], ["C", 0.65, 0.55, 0.3237], ["C", 0.55, 0.85, 0.3237], ["C", 0.85, 0.95, 0.3237], ["C", 0.75, 0.25, 0.3237], ["C", 0.05, 0.35, 0.3237], ["C", 0.95, 0.65, 0.3237], ["C", 0.25, 0.75, 0.3237], ["Si", 0.0, 0.0, 0.2877], ["Si", 0.3, 0.1, 0.2877], ["Si", 0.2, 0.4, 0.2877], ["Si", 0.5, 0.5, 0.2877], ["Si", 0.4, 0.8, 0.2877], ["Si", 0.7, 0.9, 0.2877], ["Si", 0.6, 0.2, 0.2877], ["Si", 0.9, 0.3, 0.2877], ["Si", 0.8, 0.6, 0.2877], ["Si", 0.1, 0.7, 0.2877], ["C", 0.25, 0.25, 0.2517], ["C", 0.35, 0.95, 0.2517], ["C", 0.45, 0.65, 0.2517], ["C", 0.55, 0.35, 0.2517], ["C", 0.65, 0.05, 0.2517], ["C", 0.75, 0.75, 0.2517], ["C", 0.85, 0.45, 0.2517], ["C", 0.95, 0.15, 0.2517], ["C", 0.05, 0.85, 0.2517], ["C", 0.15, 0.55, 0.2517], ["Si", 0.1, 0.2, 0.2158], ["Si", 0.2, 0.9, 0.2158], ["Si", 0.3, 0.6, 0.2158], ["Si", 0.4, 0.3, 0.2158], ["Si", 0.5, 1.0, 0.2158], ["Si", 0.6, 0.7, 0.2158], ["Si", 0.7, 0.4, 0.2158], ["Si", 0.8, 0.1, 0.2158], ["Si", 0.9, 0.8, 0.2158], ["Si", 1.0, 0.5, 0.2158], ["C", 0.15, 0.05, 0.1798], ["C", 0.45, 0.15, 0.1798], ["C", 0.35, 0.45, 0.1798], ["C", 0.65, 0.55, 0.1798], ["C", 0.55, 0.85, 0.1798], ["C", 0.85, 0.95, 0.1798], ["C", 0.75, 0.25, 0.1798], ["C", 0.05, 0.35, 0.1798], ["C", 0.95, 0.65, 0.1798], ["C", 0.25, 0.75, 0.1798], ["Si", 0.0, 0.0, 0.1438], ["Si", 0.3, 0.1, 0.1438], ["Si", 0.2, 0.4, 0.1438], ["Si", 0.5, 0.5, 0.1438], ["Si", 0.4, 0.8, 0.1438], ["Si", 0.7, 0.9, 0.1438], ["Si", 0.6, 0.2, 0.1438], ["Si", 0.9, 0.3, 0.1438], ["Si", 0.8, 0.6, 0.1438], ["Si", 0.1, 0.7, 0.1438], ["C", 0.25, 0.25, 0.1079], ["C", 0.35, 0.95, 0.1079], ["C", 0.45, 0.65, 0.1079], ["C", 0.55, 0.35, 0.1079], ["C", 0.65, 0.05, 0.1079], ["C", 0.75, 0.75, 0.1079], ["C", 0.85, 0.45, 0.1079], ["C", 0.95, 0.15, 0.1079], ["C", 0.05, 0.85, 0.1079], ["C", 0.15, 0.55, 0.1079], ["Si", 0.0964, 0.1982, 0.0704], ["Si", 0.1977, 0.9017, 0.072], ["Si", 0.3005, 0.6008, 0.0727], ["Si", 0.4046, 0.3019, 0.0701], ["Si", 0.5017, 0.0046, 0.0715], ["Si", 0.597, 0.7005, 0.0725], ["Si", 0.698, 0.3989, 0.0696], ["Si", 0.8046, 0.1004, 0.0702], ["Si", 0.9013, 0.7996, 0.0734], ["Si", 0.9998, 0.4987, 0.0728], ["C", 0.1455, 0.0474, 0.0329], ["C", 0.4588, 0.1549, 0.0314], ["C", 0.351, 0.4555, 0.0351], ["C", 0.641, 0.5525, 0.0338], ["C", 0.5486, 0.852, 0.0375], ["C", 0.8538, 0.9436, 0.0361], ["C", 0.7592, 0.2504, 0.0312], ["C", 0.0484, 0.3526, 0.0347], ["C", 0.95, 0.6494, 0.0379], ["C", 0.2495, 0.7504, 0.0371], ["Si", 0.0007, 0.9692, 0.9954], ["Si", 0.3004, 0.1031, 0.0001], ["Si", 0.2047, 0.3933, 0.0024], ["Si", 0.483, 0.5278, 0.9947], ["Si", 0.395, 0.8165, 0.0024], ["Si", 0.702, 0.8899, 0.003], ["Si", 0.6252, 0.1801, 0.9914], ["Si", 0.8999, 0.335, 0.9939], ["Si", 0.794, 0.6143, 0.0036], ["Si", 0.1033, 0.6893, 0.0033], ["O", 0.5479, 0.2244, 0.6934], ["Sc", 0.8396, 0.5484, 0.5217], ["Sc", 0.3521, 0.7552, 0.8368], ["O", 0.9389, 0.0406, 0.9528], ["Sc", 0.1491, 0.9421, 0.528], ["Sc", 0.3824, 0.3076, 0.6499], ["O", 0.7489, 0.7512, 0.9746], ["Sc", 0.6077, 0.4871, 0.6943], ["O", 0.0591, 0.8209, 0.9738], ["O", 0.4284, 0.1277, 0.6197], ["O", 0.892, 0.1915, 0.7179], ["Sc", 0.5496, 0.4541, 0.7925], ["O", 0.9121, 0.5604, 0.8778], ["O", 0.2158, 0.3775, 0.8834], ["O", 0.1564, 0.6823, 0.8706], ["O", 0.9124, 0.6449, 0.4553], ["O", 0.7122, 0.4099, 0.7514], ["O", 0.6896, 0.6397, 0.7946], ["O", 0.0997, 0.7878, 0.4829], ["O", 0.9103, 0.3824, 0.4804], ["Sc", 0.3468, 0.1745, 0.5623], ["O", 0.4753, 0.4417, 0.9501], ["O", 0.9659, 0.2987, 0.9449], ["O", 0.7021, 0.4339, 0.5524], ["O", 0.7469, 0.0187, 0.7797], ["O", 0.9741, 0.1659, 0.858], ["O", 0.548, 0.4396, 0.6322], ["O", 0.0211, 0.5909, 0.7993], ["O", 0.4923, 0.2847, 0.5324], ["Sc", 0.4872, 0.4624, 0.5697], ["O", 0.2107, 0.3171, 0.7872], ["O", 0.5765, 0.8565, 0.4527], ["Sc", 0.6832, 0.2171, 0.5402], ["O", 0.7656, 0.6403, 0.6137], ["O", 0.165, 0.3362, 0.4818], ["O", 0.885, 0.1508, 0.5322], ["O", 0.425, 0.4516, 0.7345], ["O", 0.5125, 0.869, 0.8036], ["Sc", 0.9123, 0.9882, 0.722], ["Si", 0.2126, 0.9583, 0.7817], ["Sc", 0.5736, 0.0491, 0.8236], ["O", 0.4406, 0.1431, 0.4533], ["O", 0.7232, 0.0447, 0.8673], ["Si", 0.6684, 0.7319, 0.5828], ["O", 0.3624, 0.7639, 0.4778], ["O", 0.3698, 0.557, 0.8178], ["O", 0.9672, 0.478, 0.5625], ["O", 0.6505, 0.5526, 0.4538], ["O", 0.7149, 0.2385, 0.4571], ["O", 0.0653, 0.5021, 0.7227], ["Sc", 0.0401, 0.3047, 0.5343], ["O", 0.2493, 0.2504, 0.9753], ["O", 0.9824, 0.9139, 0.5639], ["Sc", 0.8947, 0.9976, 0.8283], ["O", 0.6684, 0.2522, 0.9455], ["O", 0.3433, 0.9673, 0.5411], ["Sc", 0.0225, 0.328, 0.6895], ["O", 0.1489, 0.5408, 0.9734], ["Sc", 0.8826, 0.5694, 0.7462], ["Sc", 0.7744, 0.7925, 0.6653], ["O", 0.6863, 0.9648, 0.6985], ["Sc", 0.1668, 0.2163, 0.8432], ["Si", 0.0072, 0.6688, 0.8473], ["Sc", 0.9484, 0.0899, 0.6056], ["Sc", 0.3495, 0.2332, 0.7439], ["O", 0.1487, 0.0477, 0.4563], ["O", 0.2264, 0.2735, 0.6898], ["Sc", 0.6076, 0.0718, 0.6453], ["O", 0.3755, 0.4607, 0.4558], ["O", 0.862, 0.772, 0.7285], ["Sc", 0.4945, 0.8558, 0.5225], ["O", 0.0449, 0.9899, 0.7765], ["O", 0.4385, 0.6815, 0.9744], ["O", 0.5048, 0.6898, 0.881], ["O", 0.9011, 0.7982, 0.8446], ["O", 0.6586, 0.878, 0.6091], ["O", 0.744, 0.7476, 0.5333], ["O", 0.3473, 0.957, 0.9742], ["Sc", 0.0576, 0.4626, 0.9126], ["O", 0.9853, 0.2844, 0.6247], ["Sc", 0.6936, 0.2041, 0.7406], ["Sc", 0.6505, 0.8124, 0.755], ["O", 0.3138, 0.3685, 0.5902], ["Sc", 0.211, 0.5217, 0.771], ["Sc", 0.8185, 0.4172, 0.6146], ["O", 0.6036, 0.4515, 0.8574], ["Sc", 0.4278, 0.4966, 0.8877], ["O", 0.6341, 0.0158, 0.5245], ["O", 0.2363, 0.7925, 0.7826], ["O", 0.8275, 0.4648, 0.6782], ["O", 0.1405, 0.137, 0.5571], ["O", 0.5154, 0.6836, 0.5659], ["O", 0.6546, 0.0194, 0.9732], ["Sc", 0.8262, 0.1545, 0.9134], ["O", 0.8459, 0.487, 0.9738], ["O", 0.8523, 0.9492, 0.4541], ["O", 0.26, 0.0269, 0.8304], ["O", 0.2976, 0.0374, 0.7439], ["Sc", 0.6978, 0.6381, 0.8601], ["O", 0.6208, 0.6888, 0.701], ["Sc", 0.8242, 0.945, 0.5251], ["O", 0.5306, 0.223, 0.7883], ["O", 0.7368, 0.1818, 0.6063], ["O", 0.9288, 0.9559, 0.6564]]}, "structure_after_r2scan": {"lattice_angstrom": [[8.708, 4.354, 0.0], [-4.354, 8.708, 0.0], [0.0, 0.0, 30.269]], "sites_fractional": [["Si", 0.0047, 0.0004, 0.4281], ["Si", 0.298, 0.1017, 0.429], ["Si", 0.232, 0.4009, 0.4375], ["Si", 0.5103, 0.5034, 0.4275], ["Si", 0.4245, 0.806, 0.4338], ["Si", 0.7125, 0.9024, 0.426], ["Si", 0.5848, 0.1941, 0.4282], ["Si", 0.8674, 0.2946, 0.4353], ["Si", 0.7876, 0.5947, 0.426], ["Si", 0.067, 0.7043, 0.438], ["C", 0.2521, 0.2544, 0.3955], ["C", 0.3522, 0.9462, 0.3968], ["C", 0.4549, 0.6559, 0.3955], ["C", 0.549, 0.3488, 0.3937], ["C", 0.6494, 0.0489, 0.3936], ["C", 0.7515, 0.7492, 0.3926], ["C", 0.8431, 0.4429, 0.3951], ["C", 0.9465, 0.155, 0.3979], ["C", 0.0479, 0.8466, 0.3952], ["C", 0.15, 0.5525, 0.4039], ["Si", 0.0997, 0.2043, 0.3608], ["Si", 0.2011, 0.8964, 0.3601], ["Si", 0.2984, 0.6026, 0.3621], ["Si", 0.3985, 0.3006, 0.3585], ["Si", 0.4988, 0.998, 0.3588], ["Si", 0.5998, 0.7015, 0.3579], ["Si", 0.6982, 0.3973, 0.3581], ["Si", 0.8004, 0.102, 0.3591], ["Si", 0.9018, 0.7993, 0.358], ["Si", 0.0009, 0.4977, 0.3622], ["C", 0.15, 0.05, 0.3237], ["C", 0.45, 0.15, 0.3237], ["C", 0.35, 0.45, 0.3237], ["C", 0.65, 0.55, 0.3237], ["C", 0.55, 0.85, 0.3237], ["C", 0.85, 0.95, 0.3237], ["C", 0.75, 0.25, 0.3237], ["C", 0.05, 0.35, 0.3237], ["C", 0.95, 0.65, 0.3237], ["C", 0.25, 0.75, 0.3237], ["Si", 0.0, 0.0, 0.2877], ["Si", 0.3, 0.1, 0.2877], ["Si", 0.2, 0.4, 0.2877], ["Si", 0.5, 0.5, 0.2877], ["Si", 0.4, 0.8, 0.2877], ["Si", 0.7, 0.9, 0.2877], ["Si", 0.6, 0.2, 0.2877], ["Si", 0.9, 0.3, 0.2877], ["Si", 0.8, 0.6, 0.2877], ["Si", 0.1, 0.7, 0.2877], ["C", 0.25, 0.25, 0.2517], ["C", 0.35, 0.95, 0.2517], ["C", 0.45, 0.65, 0.2517], ["C", 0.55, 0.35, 0.2517], ["C", 0.65, 0.05, 0.2517], ["C", 0.75, 0.75, 0.2517], ["C", 0.85, 0.45, 0.2517], ["C", 0.95, 0.15, 0.2517], ["C", 0.05, 0.85, 0.2517], ["C", 0.15, 0.55, 0.2517], ["Si", 0.1, 0.2, 0.2158], ["Si", 0.2, 0.9, 0.2158], ["Si", 0.3, 0.6, 0.2158], ["Si", 0.4, 0.3, 0.2158], ["Si", 0.5, 1.0, 0.2158], ["Si", 0.6, 0.7, 0.2158], ["Si", 0.7, 0.4, 0.2158], ["Si", 0.8, 0.1, 0.2158], ["Si", 0.9, 0.8, 0.2158], ["Si", 1.0, 0.5, 0.2158], ["C", 0.15, 0.05, 0.1798], ["C", 0.45, 0.15, 0.1798], ["C", 0.35, 0.45, 0.1798], ["C", 0.65, 0.55, 0.1798], ["C", 0.55, 0.85, 0.1798], ["C", 0.85, 0.95, 0.1798], ["C", 0.75, 0.25, 0.1798], ["C", 0.05, 0.35, 0.1798], ["C", 0.95, 0.65, 0.1798], ["C", 0.25, 0.75, 0.1798], ["Si", 0.0, 0.0, 0.1438], ["Si", 0.3, 0.1, 0.1438], ["Si", 0.2, 0.4, 0.1438], ["Si", 0.5, 0.5, 0.1438], ["Si", 0.4, 0.8, 0.1438], ["Si", 0.7, 0.9, 0.1438], ["Si", 0.6, 0.2, 0.1438], ["Si", 0.9, 0.3, 0.1438], ["Si", 0.8, 0.6, 0.1438], ["Si", 0.1, 0.7, 0.1438], ["C", 0.25, 0.25, 0.1079], ["C", 0.35, 0.95, 0.1079], ["C", 0.45, 0.65, 0.1079], ["C", 0.55, 0.35, 0.1079], ["C", 0.65, 0.05, 0.1079], ["C", 0.75, 0.75, 0.1079], ["C", 0.85, 0.45, 0.1079], ["C", 0.95, 0.15, 0.1079], ["C", 0.05, 0.85, 0.1079], ["C", 0.15, 0.55, 0.1079], ["Si", 0.0959, 0.1982, 0.0708], ["Si", 0.1974, 0.9015, 0.0717], ["Si", 0.2999, 0.6027, 0.0736], ["Si", 0.4049, 0.3013, 0.0708], ["Si", 0.5019, 0.004, 0.0712], ["Si", 0.5974, 0.7, 0.073], ["Si", 0.6992, 0.3976, 0.0691], ["Si", 0.8039, 0.1005, 0.0695], ["Si", 0.9016, 0.7986, 0.073], ["Si", 0.9988, 0.4994, 0.0731], ["C", 0.1443, 0.048, 0.0334], ["C", 0.4583, 0.1552, 0.0321], ["C", 0.3517, 0.4569, 0.0385], ["C", 0.6426, 0.553, 0.0358], ["C", 0.548, 0.8493, 0.0384], ["C", 0.8532, 0.9427, 0.0367], ["C", 0.7592, 0.2495, 0.0295], ["C", 0.0468, 0.3527, 0.0367], ["C", 0.95, 0.6477, 0.0377], ["C", 0.249, 0.7497, 0.0375], ["Si", 0.9986, 0.9699, 0.9961], ["Si", 0.3, 0.1033, 0.0015], ["Si", 0.2042, 0.3979, 0.0077], ["Si", 0.4856, 0.5249, 0.9989], ["Si", 0.396, 0.8122, 0.0031], ["Si", 0.7013, 0.8881, 0.0039], ["Si", 0.6229, 0.179, 0.99], ["Si", 0.9066, 0.3331, 0.9931], ["Si", 0.7935, 0.6104, 0.0037], ["Si", 0.1033, 0.6881, 0.003], ["O", 0.6187, 0.141, 0.7014], ["Sc", 0.8906, 0.4823, 0.5293], ["Sc", 0.4523, 0.643, 0.8488], ["O", 0.9334, 0.0465, 0.9553], ["Sc", 0.2182, 0.8909, 0.5293], ["Sc", 0.4569, 0.2374, 0.6601], ["O", 0.7489, 0.7494, 0.9765], ["Sc", 0.6924, 0.4044, 0.7017], ["O", 0.0587, 0.8221, 0.9745], ["O", 0.4912, 0.0588, 0.6287], ["O", 0.9742, 0.0993, 0.7256], ["Sc", 0.639, 0.3556, 0.7983], ["O", 0.9999, 0.4795, 0.8791], ["O", 0.3081, 0.2845, 0.8892], ["O", 0.2389, 0.5786, 0.8806], ["O", 0.9179, 0.6341, 0.457], ["O", 0.7953, 0.3156, 0.7563], ["O", 0.7825, 0.5451, 0.8021], ["O", 0.0902, 0.7859, 0.4843], ["O", 0.934, 0.3477, 0.4802], ["Sc", 0.4021, 0.1157, 0.5719], ["O", 0.487, 0.413, 0.9614], ["O", 0.9824, 0.296, 0.9466], ["O", 0.7631, 0.3574, 0.5607], ["O", 0.8283, 0.9275, 0.789], ["O", 0.0399, 0.1114, 0.8651], ["O", 0.6264, 0.3614, 0.6404], ["O", 0.1137, 0.5184, 0.8034], ["O", 0.5511, 0.2125, 0.542], ["Sc", 0.5568, 0.3937, 0.5791], ["O", 0.2932, 0.2297, 0.7928], ["O", 0.5808, 0.8525, 0.4557], ["Sc", 0.7389, 0.1356, 0.5494], ["O", 0.8251, 0.567, 0.6208], ["O", 0.1842, 0.3297, 0.4815], ["O", 0.9303, 0.09, 0.5279], ["O", 0.5027, 0.3664, 0.7412], ["O", 0.6037, 0.7683, 0.8181], ["Sc", 0.0016, 0.8972, 0.7343], ["Si", 0.3006, 0.8786, 0.7971], ["Sc", 0.6357, 0.9642, 0.8307], ["O", 0.4435, 0.1444, 0.4544], ["O", 0.7836, 0.9986, 0.8728], ["Si", 0.7366, 0.6688, 0.5897], ["O", 0.3597, 0.7791, 0.4817], ["O", 0.4645, 0.4527, 0.8269], ["O", 0.0233, 0.3964, 0.5668], ["O", 0.6504, 0.5508, 0.4556], ["O", 0.7201, 0.2339, 0.457], ["O", 0.1465, 0.4084, 0.7306], ["Sc", 0.0818, 0.2354, 0.5284], ["O", 0.2477, 0.2564, 0.9789], ["O", 0.0502, 0.8757, 0.5687], ["Sc", 0.965, 0.9305, 0.8411], ["O", 0.6587, 0.2373, 0.9403], ["O", 0.3999, 0.8958, 0.5592], ["Sc", 0.0992, 0.2389, 0.696], ["O", 0.155, 0.5371, 0.9764], ["Sc", 0.9662, 0.4833, 0.7531], ["Sc", 0.8427, 0.714, 0.6748], ["O", 0.7568, 0.8893, 0.7084], ["Sc", 0.2405, 0.1378, 0.8487], ["Si", 0.0973, 0.5943, 0.8511], ["Sc", 0.9914, 0.0024, 0.6196], ["Sc", 0.4297, 0.138, 0.7503], ["O", 0.1512, 0.0476, 0.4536], ["O", 0.3013, 0.1816, 0.6985], ["Sc", 0.6634, 0.9889, 0.6539], ["O", 0.3798, 0.4637, 0.4568], ["O", 0.9417, 0.6898, 0.7378], ["Sc", 0.5402, 0.8011, 0.5284], ["O", 0.1336, 0.9187, 0.7917], ["O", 0.4402, 0.6742, 0.9758], ["O", 0.6038, 0.5685, 0.8922], ["O", 0.0014, 0.73, 0.8534], ["O", 0.7253, 0.8046, 0.6207], ["O", 0.8263, 0.6838, 0.5434], ["O", 0.3468, 0.9556, 0.9766], ["Sc", 0.1588, 0.4006, 0.9138], ["O", 0.0512, 0.1937, 0.6319], ["Sc", 0.7724, 0.1037, 0.7456], ["Sc", 0.7377, 0.7239, 0.7667], ["O", 0.3841, 0.3047, 0.6023], ["Sc", 0.302, 0.4261, 0.7754], ["Sc", 0.8911, 0.3405, 0.6204], ["O", 0.7185, 0.3385, 0.8626], ["Sc", 0.5332, 0.374, 0.8982], ["O", 0.6981, 0.9315, 0.5337], ["O", 0.3195, 0.7147, 0.8032], ["O", 0.9084, 0.3897, 0.6842], ["O", 0.2222, 0.0913, 0.5405], ["O", 0.5863, 0.6208, 0.5694], ["O", 0.6467, 0.0157, 0.9757], ["Sc", 0.8595, 0.1601, 0.9063], ["O", 0.8382, 0.4797, 0.9744], ["O", 0.8574, 0.9433, 0.4538], ["O", 0.3596, 0.964, 0.8416], ["O", 0.3866, 0.9415, 0.7564], ["Sc", 0.7928, 0.532, 0.8671], ["O", 0.7001, 0.6053, 0.7125], ["Sc", 0.9013, 0.8746, 0.5234], ["O", 0.6106, 0.1349, 0.7934], ["O", 0.7981, 0.097, 0.6144], ["O", 0.0016, 0.8638, 0.6678]]}, "definitions": "The barrier for holes is the channel's valence edge less the insulator's, and that for electrons is the insulator's conduction edge less the channel's. By our own rule, the glass's valence edge passes over one filled level for every 20 anions, which in oxides usually puts it 0.2 to 0.7 eV under the highest, and with nitrogen can put it further. Its conduction edge passes over up to as many empty levels that are spread over fewer than ten atoms.", "run_times": ["r²SCAN and HSE06 on the channel's crystal in our DFT code (8 atoms): 9 s on 16 vCPUs (AMD EPYC).", "melt, quench and vibrations of the glass with PET-MAD, 6 runs (107 atoms): 1,843 to 2,151 s each on 4 vCPUs (AMD EPYC).", "r²SCAN relaxation of the glass in our DFT code, 6 runs (107 atoms): 164 to 900 s each on 16 vCPUs (AMD EPYC, Intel Xeon).", "levels of the glass in our DFT code, once with HSE06 and twice with dielectric-dependent PBE0, 6 runs (107 atoms): 231 to 603 s each on 16 vCPUs (AMD EPYC, Intel Xeon).", "melt and quench of the insulator on the channel with PET-MAD, 10 runs (234 atoms): 559 to 1,504 s each on 16 vCPUs (AMD EPYC, Intel Xeon).", "r²SCAN relaxation of the stack in our DFT code, 10 runs (234 atoms): 95 to 248 s each on 16 vCPUs (AMD EPYC, Intel Xeon)."]}